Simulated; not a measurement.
{"fragment": "AlCl2I", "formula": "AlCl2I", "face": "D0₂₃-ZrAl₃(110)", "about": "Part of a network of reactions for the thermal atomic layer deposition of ZrAl3 on itself. The slab was cut from the crystal at rev-vdW-DF2's lattice (a = 4.007, c = 17.296 Å), and is 8.6 Å thick, with its lowest 57% of atoms held and Al outermost. In rev-vdW-DF2 it had the lowest surface energy of 26 endings of 5 low-index faces that aren't polar, each in its smallest cell, at chemical potentials midway between those of the film's equilibria with its two neighbouring solids. In rev-vdW-DF2's tests of this slab with Cl, CO and an adatom, a finer k-mesh than the energies' moved an energy of adsorption by up to 0.03 eV (1.9%), a wider cell (where the site was the same) by 0.01 eV (0.7%), and more held layers by 0.05 eV (3.6%), where the percentages are of those energies' mean size. The film is taken to be this form of the crystal, though it may grow in another, or be amorphous.", "method": "Plane-wave PAW DFT. rev-vdW-DF2 made the structures and vibrations, from starts that learned potentials proposed, and r²SCAN+rVV10, optB88-vdW and RPBE are single points on those structures. optB88-vdW is close kin to rev-vdW-DF2, so their agreement shows little, and RPBE has no dispersion, so it binds large fragments too weakly. A star marks what is adsorbed. Each fragment is alone in its cell on a clean face, where a film that grows is crowded and rough. Energies are electronic, with no zero-point energy unless they say so. The slab is Al66Zr18, with its lowest 48 atoms held, in a cell of 1.47 nm² by 25 Å, with a dipole correction. Its k-mesh is 2×2 shifted for structures and 3×3 shifted for energies, which are extrapolated from a Gaussian smearing of 0.2 eV. Each energy had a search for lower electronic states. rev-vdW-DF2's also tested for a magnet, and the other methods have spin only where it found one. Free molecules and solids were relaxed in rev-vdW-DF2 too, in cells and meshes of their own, and each method has one cutoff for them and the slab. Atoms count as bonded within 1.22 times the sum of their covalent radii plus 0.1 Å, and hollows of different stacking aren't told apart. Wavenumbers are with the slab held still, so by the reduced mass the stretch of a bond to one of its atoms is too low, by up to about half where that atom is much the lighter.", "search": "The learned potential PET-MAD relaxed 112 starts, which were made by docking it at random sites. It then tried 64 changes to the lowest. Another learned potential relaxed 144 more starts. DFT relaxed 5 of the proposed structures.", "known_errors": ["Against 9 binding energies of H, O and small molecules on Ru, Rh and Ir, derived from measurements, the mean absolute error was 0.33 eV (29% of the mean size) in rev-vdW-DF2, 0.49 (43%) in r²SCAN+rVV10, 0.33 (29%) in optB88-vdW and 0.29 (25%) in RPBE. In rev-vdW-DF2, all of them were too strong. RPBE's error is mostly that of NH₃ and two alkanes, which it binds too weakly or not at all. In rev-vdW-DF2, 7 differences between them of over 0.2 eV (0.61 on average) were 25% off, and 100% had the right sign. So rev-vdW-DF2 missed our pass mark (0.2 eV and 25%, with differences under 50% off and 85% right in sign). Trends between faces are barely tested. No measured case had a halogen, a precursor or a large ligand, or was on Mo or a compound.", "In all 26 whole reactions that were checked against tabulated enthalpies (of metal halides, carbonyls and RuO₄), all four methods put the way from the gaseous precursor to the film too far uphill, by a mean 1.6 to 1.9 eV a molecule (47% to 57% of the mean size). Their spread doesn't show this error, and how it's shared among the steps is unknown.", "A random 75 early fragments were searched again, about three times as hard and from another seed. In rev-vdW-DF2 that found a state over 0.1 eV lower (3% of a mean formation energy) in 6 of them, by at most 0.8 eV. The larger ones among them had had about 50 to 65 starts on PET-MAD, where later ones have 112."], "first_starts_that_became_something_else_on_PET-MAD": {"AlCl2* + I*": 21, "AlClI* + Cl*": 9}, "adsorption_energy_eV": {"reaction": "AlCl2I(g) → AlCl2I*", "rev-vdW-DF2": -2.37, "r²SCAN+rVV10": -2.46, "optB88-vdW": -2.32, "RPBE": -1.43, "range": "1.03 eV, 48% of their mean size (0.14 eV without RPBE)", "signs": "agree"}, "formation_energy_eV": {"reaction": "Al(solid) + 2 HCl(g) + HI(g) → AlCl2I* + 1.5 H2(g)", "rev-vdW-DF2": -5.26, "r²SCAN+rVV10": -5.48, "optB88-vdW": -5.48, "RPBE": -4.25, "range": "1.23 eV, 24% of their mean size (0.22 eV without RPBE)", "signs": "agree"}, "desorption": {"about": "Whole, by detailed balance with an ideal gas, assuming that every collision sticks with no barrier, on 15 sites a nm². It may react sooner. The adsorbate's atoms vibrate harmonically on a rigid slab, with imaginary modes and those under 50 cm⁻¹ raised to that, which understates the entropy of what is loosely bound.", "°C": [200, 300, 400], "rev-vdW-DF2_zero_point_change_on_adsorbing_eV": 0.0, "free_energy_of_adsorption_at_10_Pa_eV": {"rev-vdW-DF2": [-1.03, -0.76, -0.5], "r²SCAN+rVV10": [-1.12, -0.85, -0.59], "optB88-vdW": [-0.98, -0.71, -0.45], "RPBE": [-0.1, 0.17, 0.43]}, "log10_rate_constant_per_s": {"rev-vdW-DF2": [-7.2, -3.0, -0.1], "r²SCAN+rVV10": [-8.2, -3.8, -0.8], "optB88-vdW": [-6.7, -2.6, 0.3], "RPBE": [2.7, 5.2, 6.9], "range": [10.9, 9.0, 7.7], "range_without_RPBE": [1.5, 1.2, 1.1]}}, "in_rev-vdW-DF2": {"bonded": "Al to 3 Al and 1 Zr; Cl to 1 Al (×2); I to 1 Al", "bonds_to_the_slab_Å": {"Al1–Zr(s)": [2.79], "Al1–Al(s)": [2.82, 2.96, 2.97], "Cl2–Al(s)": [2.54], "Cl3–Al(s)": [2.37], "I4–Al(s)": [2.97]}, "own_bonds_Å": {"Al1–Cl2": 2.27, "Al1–Cl3": 2.39, "Al1–I4": 2.69}, "bader_charge_e": -1.28, "bader_charges_e": {"Al1": 1.14, "Cl2": -0.86, "Cl3": -0.87, "I4": -0.69}, "work_function_eV": {"clean": 4.21, "with_it": 4.51}, "d_band_centre_of_the_bonded_atoms_when_clean_eV": 1.24, "largest_move_of_a_slab_atom_Å": 0.13, "wavenumbers_cm-1": "27 39 61 69 98 119 148 154 175 258 289 374", "poses_and_their_eV_above_it_on_the_structures_mesh": [["Al to 3 Al and 1 Zr; Cl to 1 Al (×2); I to 1 Al", 0.0], ["Al to 3 Al and 1 Zr; Cl to 1 Al (×2); I to 1 Al", 0.02], ["Al to 4 Al and 1 Zr; Cl to 1 Al (×2); I to 1 Al", 0.03]], "structure_Å": "Al1 0.00 0.00 1.32; Cl2 1.94 -0.68 2.29; Cl3 -0.05 2.17 2.31; I4 -2.14 -0.76 2.75; Zr(s) -0.17 -0.09 -1.47; Al(s) -0.68 2.42 0.04; Al(s) -2.65 0.34 0.04; Al(s) 2.47 -0.64 -0.19"}, "run_times": ["a search for a fragment's poses with the learned potential PET-MAD (88 atoms): 383 s on 16 vCPUs (Intel Xeon).", "relaxations with a learned potential, and not DFT (88 atoms): 20 s on one shared H100.", "rev-vdW-DF2 relaxation of a slab, 6 runs (84 to 88 atoms): 34 to 468 s each on 16 vCPUs (AMD EPYC, Intel Xeon).", "rev-vdW-DF2 single point on a slab, with a search for lower electronic states, 4 runs (84 to 88 atoms): 63 to 272 s each on 16 vCPUs (AMD EPYC, Intel Xeon).", "r²SCAN+rVV10 single point on a slab, with a search for lower electronic states, 2 runs (84 to 88 atoms): 99 to 107 s each on 16 vCPUs (AMD EPYC).", "optB88-vdW single point on a slab, with a search for lower electronic states, 2 runs (84 to 88 atoms): 56 to 88 s each on 16 vCPUs (AMD EPYC, Intel Xeon).", "RPBE single point on a slab, with a search for lower electronic states, 2 runs (84 to 88 atoms): 26 to 31 s each on 16 vCPUs (AMD EPYC).", "rev-vdW-DF2 force constants of an adsorbate by finite differences in the DFT code (88 atoms): 371 s on 16 vCPUs (AMD EPYC)."]}